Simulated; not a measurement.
{"formula": "RbIrPoO6", "space_group": "P312", "property": "effective masses", "method": {"name": "r²SCAN without spin–orbit coupling or phonons, as the bare bands' conductivity masses, averaged over each edge's carriers at 300 K", "program": "The DFT code and BoltzTraP2 26.3.1", "known_error": "We have no test on magnets, whose masses depend strongly on the functional."}, "notes": ["A carrier's mass is the harmonic mean over directions.", "The distance to the next band is the least at one k-point, among the states within 0.1 eV of the edge.", "Spin–orbit coupling on its heavy atoms can change the masses markedly.", "The moments are held in their order, which a real crystal may have lost at 300 K. Another order, even of nearly the same energy, can halve or double a heavy mass.", "Values are capped at 50 mₑ. A heavier mass is only rough, and the interpolation's noise can make it far too light.", "The remaining notes are on the crystal's structure and ground state.", "Nearly all the compounds of Po from which the hull is built are copies of like elements' compounds, so a missing competing phase is likelier than usual.", "The ground state's two gaps alone don't show whether spin–orbit coupling has inverted the bands.", "Without spin–orbit coupling, the gap in r²SCAN of a compound of Pb, Bi or Po can be far wider than the real one, as it is in PbTe and Bi₂Te₃.", "With spin–orbit coupling a gap in r²SCAN is usually too narrow, unless the bands are inverted, so it needn't be nearer the real one than the gap without.", "The magnetic orders were compared without spin–orbit coupling, which is strong on Ir, and can change which is lowest.", "r²SCAN can choose the wrong magnetic order, or give one to a crystal that really has none."], "caution": "Some of these results are doubtful; see the notes after them.", "values": {"electron_mass_mₑ": 1.9, "electron_masses_by_direction_mₑ": {"in the ab plane": 1.3, "along c": "over 50"}, "electron_density_of_states_mass_mₑ": 8.5, "effective_density_of_conduction_states_at_300_K_per_cm3": 6.2e+20, "distance_to_the_next_conduction_band_of_its_spin_eV": 0.11, "hole_mass_mₑ": 1.1, "hole_masses_by_direction_mₑ": {"in the ab plane": 0.71, "along c": "over 50"}, "hole_density_of_states_mass_mₑ": 2.8, "effective_density_of_valence_states_at_300_K_per_cm3": 1.2e+20, "distance_to_the_next_valence_band_of_its_spin_eV": 0.15}, "structure": {"cell": {"a": 5.43, "c": 6.289}, "sites": [["Rb", "1a", 0, 0, 0], ["Ir", "1d", "1/3", "2/3", 0.5], ["Po", "1f", "2/3", "1/3", 0.5], ["O", "6l", 0.0286, 0.3889, 0.6745]], "relaxed_in": "r²SCAN", "starting_structure": "a guess, made by putting other elements into another crystal's structure, with its cell estimated from like compounds, by learned potentials and a fit to DFT's volumes"}, "ground_state": {"method": "r²SCAN", "program": "dft", "energy_above_hull_meV_per_atom": 36, "magnetic_order": "antiferromagnetic", "kind_of_order_is_decided_in_this_method": false}, "notes_on_the_results": {"notes": ["Electrons: 1.30 mₑ in the ab plane and 40000 along c, with a harmonic mean of 1.94. Their density-of-states mass, with all bands and valleys, is 8.45 mₑ. At the edge's own wavevector, the next band of its spin lies 0.39 eV higher. Among the states within 0.1 eV of the edge, that vertical distance falls to about 0.11 eV.", "Holes: 0.71 mₑ in the ab plane and 10000 along c, with a harmonic mean of 1.06. Their density-of-states mass, with all bands and valleys, is 2.81 mₑ. At the edge's own wavevector, the next band of its spin lies 0.40 eV lower. Among the states within 0.1 eV of the edge, that vertical distance falls to about 0.15 eV.", "The gap of these bands, 0.45 eV, is well under HSE06's, 0.83, but HSE06 can overstate the gaps of such compounds, so either may be the nearer.", "The real crystal may be a metal, without these band edges.", "The magnetic cell is twice as large as the crystal's primitive cell. That folds the bands, so the next band can be the same one, brought from another wavevector.", "The remaining notes are on the crystal's structure and ground state.", "The magnetic order is undecided, since the lowest states are too close to rank with confidence.", "By the formula's charges, its Ir has four 5d electrons, and in an octahedron spin–orbit coupling usually leaves such an ion with no moment (J = 0). So the real crystal may well have no moments on Ir, and no order of them. In our tests K₂OsBr₆ and Ba₂YIrO₆ kept their moments even with the coupling, though both are really non-magnetic (Warzanowski et al., doi:10.1103/PhysRevB.108.125120, 2023; and Hammerath et al., arXiv:1707.06027, 2017)."]}, "run_times": {"this_property": ["r²SCAN single point with band energies, 6 runs (18 atoms, 147 k-points, spin-polarised): from 24 s (bands at 2 k-points) to 5.3 min (bands at 320 k-points) on 16 vCPUs (Intel Xeon), summing to 12 min.", "BoltzTraP2, band interpolation and Boltzmann transport (18 atoms, 10 bands, 443 irreducible k-points): 6 s on 4 vCPUs (AMD EPYC).", "Together these used 3.3 vCPU-hours."]}}